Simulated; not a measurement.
{"formula": "Y3RuSe", "space_group": "P2_1/m", "property": "altermagnetism and spin splitting", "method": {"name": "r²SCAN+rVV10", "program": "dft", "known_error": "Its classing of a given order agreed with a second analysis for all 137 antiferromagnets in our tests, so it is as sure as the calculated order and structure."}, "caution": "The crystal's structure or ground state is in some doubt; see the notes after the results.", "structure": {"cell": {"a": 8.272, "b": 3.712, "c": 8.68, "beta": 103.09}, "sites": [["Y", "2e", -0.0022, 0.25, 0.1791], ["Y", "2e", 0.6176, 0.25, 0.8975], ["Y", "2e", 0.6972, 0.25, 0.3994], ["Ru", "2e", 0.2624, 0.25, 0.8429], ["Se", "2e", 0.3371, 0.25, 0.3514]], "relaxed_in": "r²SCAN+rVV10", "starting_structure": "a calculated one from the Alexandria database"}, "values": {"is_altermagnet": false, "largest_spin_moment_within_a_sphere_μB": 0.13}, "ground_state": {"method": "r²SCAN+rVV10", "program": "dft", "energy_above_hull_meV_per_atom": 107, "magnetic_order": "antiferromagnetic"}, "notes_on_the_results": {"notes": ["In the calculated order, spins are parallel out to 3.71 Å, and opposed in all of the Ru–Ru pairs at 4.63 Å and in all at 5.92 Å. The real crystal's pattern can be another.", "It isn't an altermagnet, since an inversion takes one spin's atoms to the other's, which makes the two spins' bands the same at every k-point. None of the orders that were searched is one.", "The remaining notes are on the crystal's structure and ground state.", "Only some starts reach its moments, and DFT often gives such a metal moments that the real one lacks, so this one's may not be real."]}}